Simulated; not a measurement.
{"material": "amorphous Al₄₄Nb₂₉Hf₂₇ oxide", "nominal_atomic_percent": {"Al": 15.04, "Hf": 9.23, "Nb": 9.91, "O": 65.81}, "how_its_cells_were_made": "The learned potential PET-MAD-S 1.6 cooled 6 melts of about 100 atoms (starting temperature 4100 to 4400 K) at 90 to 96 K/ps, with its pressure corrected to DFT's, to 45% of their starting temperature, and then to 300 K in a few ps. VASP, in r²SCAN+rVV10 without spin, then relaxed each glass's atoms and volume at 0 K. Springs kept the hot anions from pairing. So fast a quench leaves more disorder than a real glass has, and the composition may really crystallise or unmix.", "cell": "Number 6 of 6. One cell's values scatter about the glass's.", "atoms_in_the_cell": {"Al": 14, "Hf": 9, "Nb": 10, "O": 64}, "structure": {"method": "A learned potential's quench, last relaxed in r²SCAN+rVV10 by our DFT code.", "cubic_cell_side_angstrom": 10.423, "positions_angstrom": {"Al": [[8.1, 6.91, 1.82], [0.37, 3.55, 6.23], [1.58, 2.99, 0.27], [7.11, 7.79, 4.82], [7.96, 9.6, 9.96], [1.98, 8.42, 8.7], [0.42, 5.88, 1.69], [8.47, 6.2, 6.84], [2.45, 6.03, 6.35], [5.89, 8.14, 7.75], [9.67, 7.44, 9.59], [9.34, 3.73, 0.9], [3.13, 7.33, 1.65], [3.78, 7.87, 4.57]], "Hf": [[7.52, 2.99, 6.9], [1.96, 4.25, 3.36], [0.04, 7.36, 4.34], [3.53, 2.81, 6.01], [5.37, 0.52, 8.22], [1.78, 0.85, 7.8], [0.32, 9.45, 1.27], [0.34, 4.8, 8.69], [5.46, 5.5, 6.53]], "Nb": [[8.9, 4.11, 3.91], [1.72, 0.22, 4.16], [4.36, 2.05, 2.78], [3.18, 0.36, 0.48], [9.58, 9.53, 6.73], [3.74, 5.55, 9.24], [8.2, 0.81, 2.0], [6.17, 0.04, 5.06], [6.14, 2.84, 10.37], [5.61, 5.48, 2.94]], "O": [[5.51, 3.5, 6.09], [2.57, 8.98, 1.13], [3.79, 6.83, 0.12], [5.22, 6.61, 8.35], [7.05, 0.38, 0.59], [3.71, 4.73, 7.39], [8.48, 7.99, 0.41], [0.3, 3.23, 4.52], [9.04, 5.34, 1.77], [2.33, 0.89, 5.81], [0.86, 5.22, 6.72], [0.2, 7.66, 2.24], [9.28, 6.24, 8.38], [7.9, 9.46, 5.54], [7.08, 4.35, 3.22], [9.31, 9.97, 2.69], [1.64, 2.82, 7.18], [3.05, 2.33, 1.24], [8.22, 2.78, 5.02], [8.95, 2.57, 2.23], [1.72, 1.32, 9.88], [2.99, 9.39, 4.05], [4.74, 1.12, 10.1], [0.24, 5.46, 3.59], [4.18, 4.16, 2.85], [10.31, 3.25, 9.91], [6.7, 2.11, 8.68], [1.4, 0.46, 2.23], [2.64, 2.31, 3.84], [0.32, 9.54, 4.79], [7.72, 3.67, 0.13], [5.95, 2.47, 1.82], [9.6, 7.57, 6.15], [6.43, 6.39, 1.57], [0.18, 6.04, 10.35], [4.27, 0.33, 2.11], [6.44, 9.27, 9.0], [5.6, 8.73, 4.46], [4.8, 1.46, 4.64], [2.33, 6.77, 8.19], [9.39, 0.13, 0.26], [9.44, 3.57, 7.38], [6.65, 1.06, 6.6], [4.05, 6.95, 6.04], [1.13, 9.3, 7.41], [7.23, 4.92, 7.35], [6.99, 0.58, 3.47], [4.2, 7.07, 3.03], [3.81, 1.61, 7.64], [0.67, 8.48, 9.88], [2.23, 4.35, 9.66], [0.74, 3.83, 1.66], [6.09, 6.17, 4.63], [2.8, 4.59, 5.15], [4.97, 4.22, 9.99], [8.94, 8.99, 8.44], [8.72, 5.38, 5.24], [2.16, 5.91, 2.04], [1.92, 7.18, 4.95], [8.26, 7.47, 3.51], [10.09, 0.85, 7.03], [5.13, 9.48, 6.83], [3.11, 9.79, 9.03], [6.99, 7.3, 6.6]]}}, "density": {"method": "The volume that VASP's r²SCAN+rVV10 gave after the learned potential's quench.", "known_error": "It was 4% from the measured density (root mean square) in 45 oxide glasses and dense films.", "g_per_cm3": 5.77}, "thermal_conductivity": {"method": "Calculated by the harmonic theory of Allen and Feldman, in r²SCAN+rVV10 without spin, by our plane-wave PAW DFT code. That relaxed the cell's atoms again at its volume, to 0.003 eV/Å, and found its force constants by perturbation theory, at 500 eV and Γ. They were interpolated to 4×4×4 wavevectors, with the long-ranged forces of the Born charges. A mode's diffusivity sums its couplings to the others by the heat flux, and we gave that sum's delta function a Gaussian's standard deviation of 1.3 meV, which is four spacings of the lower half of the modes. The modes have Bose–Einstein statistics, and the structure is frozen at every temperature. Anharmonicity, the long free paths of sound waves, any electrons' heat and a film's interfaces are left out.", "known_error": "It usually reads low, and it failed its check on films. For about 55 bulk oxide glasses at room temperature, it gave a median 0.8 of the measured value, and 0.65 to 1.1 for eight in ten. About a quarter of those were measured as diffusivities, which we multiplied by our own heat capacities. For 19 oxide and nitride films the median was 0.8 too, but that range was 0.5 to 1.6, and it predicted the changes between one laboratory's films no better than assuming none. In–Zn and In–Ga–Zn oxides read 0.45 to 0.75, and no oxide of Hf or Zr could be checked. Other temperatures are nearly unchecked, and the cold values can be much lower still, as Si₃N₄'s was at 100 K.", "at_300_k_w_per_m_k": 0.925, "along_x_y_and_z_at_300_k_w_per_m_k": [0.914, 0.875, 0.985], "by_temperature_w_per_m_k": {"100 K": 0.396, "150 K": 0.586, "200 K": 0.733, "250 K": 0.843, "300 K": 0.925, "400 K": 1.03, "500 K": 1.09, "600 K": 1.13}}, "dielectric_response": {"method": "Perturbation theory in r²SCAN+rVV10 by our DFT code, on a shifted 2×2×2 mesh, with the ions' part from the harmonic modes at Γ. One soft mode can dominate that part in a cell.", "known_error": "These weren't themselves checked against measurements. In 356 oxide cells both constants were a median 2% above those of a method in VASP, whose static constant erred by about 25% against measured oxides. That one was 1.6 to 1.8 times too high for five of nine films with much La or Zr, and only 0.4 to 0.6 of the four highest measured constants, those of Nb₂O₅, SrTa₂O₆, LaLuO₃ and a bismuth borate.", "electronic_dielectric_constant": 4.13, "static_dielectric_constant": 23.7, "mean_born_charges_e": {"Al": 3.16, "Hf": 4.94, "Nb": 5.81, "O": -2.29}}, "run_times": ["r²SCAN+rVV10 relaxation, perturbation theory with a field and Allen–Feldman sums in our DFT code (97 atoms): 451 s on 16 vCPUs (AMD EPYC)."]}